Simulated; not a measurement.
{"formula": "KZn4(PO4)3", "space_group": "Pccn", "property": "spin–orbit splittings at the band edges", "method": {"name": "r²SCAN with spin–orbit coupling", "program": "dft", "known_error": "In our tests on 11 semiconductors with no atom heavier than tellurium, r²SCAN's split-off energies were typically 5% under the measured ones (in Carrier and Wei, arXiv:cond-mat/0403409), while its gaps are usually too narrow, and its spin splittings have had only one test against measurement (Sakano et al., arXiv:1205.3005)."}, "notes": ["The bands, and so the gap, were made self-consistent with spin–orbit coupling, with no atom moved.", "The crystal has an inversion, which with time reversal keeps every level twofold, so no band's spins are split.", "Coordinates of k are in the reciprocal axes of the conventional cell.", "The remaining notes are on the crystal's structure and ground state.", "The gap in r²SCAN is typically 20 to 30% too narrow, by our tests."], "values": {"r²SCAN_gap_without_the_coupling_eV": 4.24, "r²SCAN_gap_with_the_coupling_eV": 4.24, "valence_top_at": "near k = (0.33, 0, 0)", "conduction_bottom_at": "Γ", "valence_spin_splitting_meV": 0, "valence_spin_splitting_coefficient_α_eV_Å": 0, "conduction_spin_splitting_meV": 0, "conduction_spin_splitting_coefficient_α_eV_Å": 0}, "structure": {"cell": {"a": 8.166, "b": 13.817, "c": 9.625}, "sites": [["K", "4c", 0.25, 0.25, 0.1915], ["Zn", "8e", 0.0868, 0.6454, 0.4967], ["Zn", "8e", 0.1056, 0.5509, 0.1922], ["P", "4d", 0.25, 0.75, 0.2538], ["P", "8e", 0.2449, 0.0657, 0.4335], ["O", "8e", 0.0968, 0.7378, 0.3428], ["O", "8e", 0.1181, 0.0876, 0.3212], ["O", "8e", 0.1322, 0.1498, 0.9358], ["O", "8e", 0.1593, 0.5293, 0.3919], ["O", "8e", 0.1674, 0.0528, 0.5758], ["O", "8e", 0.2362, 0.6601, 0.6555]], "relaxed_in": "r²SCAN", "starting_structure": "a measured one from the Crystallography Open Database"}, "ground_state": {"method": "r²SCAN", "program": "dft", "energy_above_hull_meV_per_atom": 0, "magnetic_order": "none"}, "notes_on_the_results": {"notes": ["Without the coupling, neither edge is a threefold level that lies clear of the other bands, so no split-off energy is given."]}, "run_times": {"this_property": ["r²SCAN+SOC single point with band energies (80 atoms, 12 k-points, with a search for the band edges over many further k-points): 1.8 min on 16 vCPUs (Intel Xeon)."]}}